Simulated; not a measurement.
{"formula": "BaCu2Sb2", "space_group": "P4/nmm", "property": "Bader charges", "method": {"name": "r²SCAN, with Bader's analysis of the density", "program": "our DFT code", "known_error": "In our tests on over 100 crystals, our DFT code's and VASP's mean charges of an element differed by 0.01 e in the median, and by about 0.3 e at most, in perchlorates, where our DFT code's match a calculation with all the electrons."}, "notes": ["Sites are numbered by element in the order of the structure's list, and are given only where an element's atoms differ by 0.05 e or more.", "A Bader charge is not an oxidation state: in a salt it's usually smaller, and in an alloy it also counts how the atoms share the space.", "Our own script averages the atoms' charges, and gives any maximum of the density on a bond between two like atoms of a non-metal or metalloid to those atoms.", "Electrons between the atoms, as in an electride, count as an atom's unless the density has a maximum there.", "The values leave out spin–orbit coupling."], "values": {"mean_charges_e": {"Ba": 1.27, "Cu": -0.09, "Sb": -0.55}, "charges_of_unlike_sites_e": {"Cu1": -0.04, "Cu2": -0.14, "Sb1": -0.36, "Sb2": -0.73}, "mean_basin_volumes_Å3": {"Ba": 25.9, "Cu": 16.6, "Sb": 29.5}}, "structure": {"origin_choice": 2, "cell": {"a": 4.695, "c": 10.714}, "sites": [["Ba", "2c", 0.25, 0.25, 0.239], ["Cu", "2a", 0.75, 0.25, 0], ["Cu", "2c", 0.25, 0.25, 0.6265], ["Sb", "2b", 0.75, 0.25, 0.5], ["Sb", "2c", 0.25, 0.25, 0.8745]], "relaxed_in": "r²SCAN", "starting_structure": "a calculated one from the Materials Project"}, "ground_state": {"method": "r²SCAN", "program": "our DFT code", "energy_above_hull_meV_per_atom": 0, "magnetic_order": "none"}, "run_times": {"this_property": ["Our DFT code, r²SCAN single point with Bader charges (10 atoms, 384 k-points): 31 s on 4 vCPUs (Intel Xeon)."]}}